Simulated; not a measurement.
{"formula": "AgSb5", "space_group": "Cmmm", "property": "Mössbauer parameters", "of": {"nucleus": "121Sb"}, "method": {"name": "r²SCAN+rVV10", "program": "dft", "known_error": "In our tests its isomer shifts missed 16 measured ones by 0.5 mm/s on average, and its quadrupole couplings missed 83 measured ones of various elements, three of them Sb's, by 10% in the median."}, "notes": ["The parameters are for atoms at rest. Velocities are for the γ ray of 37.13 keV. The coupling is eQVzz, for the ground level's tabulated quadrupole moment Q of −543 mb (Stone, IAEA, INDC(NDS)-0833, 2021). A site's number counts its element's sites in the structure's order.", "The isomer shift is against InSb, from the density at the nucleus by a straight line that is fitted to the measured shifts of 16 sites. In our tests that line put InSb itself at +0.47 mm/s, and not at zero. How well it ranks similar crystals hasn't been tested.", "Spin–orbit coupling is left out, which can move the gradients at and beside Sb. In our tests it moved some heavy elements' by next to nothing, and Bi's in Bi₂Se₃ by over half."], "structure": {"cell": {"a": 4.289, "b": 12.796, "c": 5.976}, "sites": [["Ag", "2a", 0, 0, 0], ["Sb", "2d", 0, 0, 0.5], ["Sb", "4i", 0, 0.3322, 0], ["Sb", "4j", 0, 0.3329, 0.5]], "relaxed_in": "r²SCAN+rVV10", "starting_structure": "a calculated one from the Alexandria database"}, "values": {"sites": {"Sb1": {"isomer_shift_mm_per_s": -2.0, "quadrupole_coupling_mm_per_s": 9.19, "Vzz_1e21_V_per_m2": -21.0, "asymmetry": 0.03, "Vzz_axis": "along c (towards a neighbouring Ag)"}, "Sb2": {"isomer_shift_mm_per_s": -2.27, "quadrupole_coupling_mm_per_s": 1.33, "Vzz_1e21_V_per_m2": -3.03, "asymmetry": 0.77, "Vzz_axis": "along b"}, "Sb3": {"isomer_shift_mm_per_s": -2.28, "quadrupole_coupling_mm_per_s": null}}, "mean_isomer_shift_mm_per_s": -2.22}, "ground_state": {"method": "r²SCAN+rVV10", "program": "dft", "energy_above_hull_meV_per_atom": 103, "magnetic_order": "none"}, "notes_on_the_results": {"notes": ["At Sb3 the calculation gives a quadrupole coupling eQVzz of −0.32 mm/s, from Vzz = +0.72 along c (towards a neighbouring Sb) and η = 0.01 (a coarser mesh of k-points changes it by 0.39 mm/s), with Vzz in 10²¹ V/m². The mesh changes the quadrupole coupling by more than its size, so it isn't given as a value.", "By Löwdin's projections, Sb1's valence shell holds 1.78 s and 3.42 p electrons, of which the p orbital along the axis of Vzz holds 1.38 electrons, and the two across it 1.02 each on average; Sb2's valence shell holds 1.78 s and 3.28 p electrons, of which the p orbital along the axis of Vzz holds 1.15 electrons, and the two across it 1.07 each on average; Sb3's valence shell holds 1.74 s and 3.18 p electrons, of which the p orbital along the axis of Vzz holds 1.04 electrons, and the two across it 1.07 each on average. These counts move charge from anions to cations, so they compare only between sites with like neighbours, and to about 0.03 electron. In our tests such counts followed large changes of a gradient, but not always those of about 10%. In a few test crystals an s electron was worth about −19 mm/s of shift, and a p electron +1."]}, "run_times": {"this_property": ["r²SCAN+rVV10 single point with electric field gradients, 2 runs (6 atoms): 7 s (1,152 k-points) and 28 s (2,700 k-points) on 16 vCPUs.", "r²SCAN+rVV10 single point (6 atoms, 540 k-points): 37 s on 4 vCPUs (Intel Xeon).", "Together these used 12 vCPU-minutes."]}}